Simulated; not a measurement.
{"material": "amorphous LaPO₄ on 4H-SiC", "family": "amorphous insulators on GaN and silicon carbide", "design": {"channel": "4H-SiC", "host": "La", "guest": "P", "share": 0.5, "nitrogen": 0}, "what": "one periodic stack of amorphous LaPO₄ and 4H-SiC(0001), with two interfaces", "formula": "La16C120H24O76P16Si120", "method": "Quenched from the melt with the learned potential PET-MAD, and partly relaxed in r²SCAN with the channel's inner planes held. The barriers use this stack's line-up, HSE06 edges for the channel, and dielectric-dependent PBE0 edges for the vibrating glass. The channel is two mirrored halves, whose backs are capped with hydrogen and face each other across a gap.", "check_against_measurements": {"summary": "Barriers for holes were compared with 18 photoemission values from three groups, mostly of simple oxides on GaN. A change of insulator within one group's values was 0.63 eV off, against 1.03 eV for predicting no change, but among the metal oxides alone it was hardly better than predicting no change. Barriers for electrons failed the same check (1.6 eV off, no better than no change), and oxynitrides, the interface's own dipole and the other properties are unchecked.", "properties": {"barrier for holes": {"bar": "missed, with an error in a change of 0.63 eV, where 0.5 was allowed and predicting no change gives 1.03", "least_change_taken_as_resolved": "0.65 eV"}}, "failed": {"barrier for electrons": "an error in a change of 1.63 eV, against a bar of 0.50 and 1.60 for predicting no change"}}, "known_limit": "Against 12 measured cases on GaN and SiC, ten of this method's conduction edges were within about 0.8 eV, as often high as low. MgO's was about 3 eV too low, and that of an oxide of Al and Ti 1.5 eV too high. So a change in the barrier for electrons between insulators was no better than predicting none.", "caveats": ["By our own rule, a cell is partly crystallised if its cations' strongest Bragg peak is over half a perfect crystal's. Glassy ones have 0.15 to 0.4 of it, and some lie between.", "The hybrid's gaps of these glasses can miss those of real films by about 2 eV either way. Silica's is 9.9 eV against a measured 8.9 (Afanas'ev and Stesmans, 2000), and MgO's barriers on GaN are 2.3 eV for holes and 0.1 for electrons, against a measured 1.2 and 2.8 (Supardan and colleagues, 2019)."], "quench_ps": 13.8, "partly_crystallised": false, "strongest_bragg_peak_of_the_cations": 0.237, "barriers_ev": {"electrons": 2.722, "holes": 1.634}, "r2scan_gap_at_one_k_point_ev": 3.051, "largest_force_left_ev_angstrom": 0.558, "structure_from_learned_potential": {"lattice_angstrom": [[9.228, 5.328, 0.0], [-9.228, 5.328, 0.0], [0.0, 0.0, 45.147]], "sites_fractional": [["Si", 0.9997, 0.5019, 0.6048], ["Si", 0.1636, 0.8315, 0.605], ["Si", 0.9988, 0.9968, 0.6095], ["Si", 0.1703, 0.3336, 0.6055], ["Si", 0.3312, 0.6685, 0.6043], ["Si", 0.333, 0.1706, 0.6056], ["Si", 0.5014, 0.5006, 0.6048], ["Si", 0.6619, 0.8336, 0.6083], ["Si", 0.4979, 0.9996, 0.6079], ["Si", 0.6672, 0.3307, 0.6082], ["Si", 0.8294, 0.6611, 0.6093], ["Si", 0.8316, 0.1625, 0.6077], ["C", 0.1651, 0.6666, 0.5909], ["C", 0.331, 0.0015, 0.5939], ["C", 0.1642, 0.165, 0.5929], ["C", 0.334, 0.5019, 0.5923], ["C", 0.4974, 0.8338, 0.5928], ["C", 0.5016, 0.3335, 0.5926], ["C", 0.6667, 0.6676, 0.5939], ["C", 0.8327, 0.9979, 0.5941], ["C", 0.6665, 0.1645, 0.5937], ["C", 0.8321, 0.4979, 0.5932], ["C", 0.9961, 0.8298, 0.594], ["C", 0.0007, 0.3329, 0.5946], ["Si", 0.1662, 0.6668, 0.5499], ["Si", 0.333, 0.0005, 0.5512], ["Si", 0.1657, 0.1657, 0.5511], ["Si", 0.3337, 0.5005, 0.5504], ["Si", 0.5001, 0.8338, 0.5511], ["Si", 0.5007, 0.3333, 0.5509], ["Si", 0.6672, 0.6672, 0.5516], ["Si", 0.8331, 0.9995, 0.5519], ["Si", 0.6667, 0.166, 0.5516], ["Si", 0.8329, 0.4999, 0.5513], ["Si", 0.9986, 0.8326, 0.5517], ["Si", 0.9997, 0.3327, 0.5513], ["C", 0.1667, 0.5, 0.5374], ["C", 0.3333, 0.8333, 0.5374], ["C", 0.1667, 1.0, 0.5374], ["C", 0.3333, 0.3333, 0.5374], ["C", 0.5, 0.6667, 0.5374], ["C", 0.5, 0.1667, 0.5374], ["C", 0.6667, 0.5, 0.5374], ["C", 0.8333, 0.8333, 0.5374], ["C", 0.6667, 1.0, 0.5374], ["C", 0.8333, 0.3333, 0.5374], ["C", 0.0, 0.6667, 0.5374], ["C", 0.0, 0.1667, 0.5374], ["Si", 0.1667, 0.5, 0.4955], ["Si", 0.3333, 0.8333, 0.4955], ["Si", 0.1667, 1.0, 0.4955], ["Si", 0.3333, 0.3333, 0.4955], ["Si", 0.5, 0.6667, 0.4955], ["Si", 0.5, 0.1667, 0.4955], ["Si", 0.6667, 0.5, 0.4955], ["Si", 0.8333, 0.8333, 0.4955], ["Si", 0.6667, 1.0, 0.4955], ["Si", 0.8333, 0.3333, 0.4955], ["Si", 0.0, 0.6667, 0.4955], ["Si", 0.0, 0.1667, 0.4955], ["C", 0.1667, 0.6667, 0.4815], ["C", 0.3333, 0.0, 0.4815], ["C", 0.1667, 0.1667, 0.4815], ["C", 0.3333, 0.5, 0.4815], ["C", 0.5, 0.8333, 0.4815], ["C", 0.5, 0.3333, 0.4815], ["C", 0.6667, 0.6667, 0.4815], ["C", 0.8333, 0.0, 0.4815], ["C", 0.6667, 0.1667, 0.4815], ["C", 0.8333, 0.5, 0.4815], ["C", 0.0, 0.8333, 0.4815], ["C", 0.0, 0.3333, 0.4815], ["Si", 0.1667, 0.6667, 0.4397], ["Si", 0.3333, 0.0, 0.4397], ["Si", 0.1667, 0.1667, 0.4397], ["Si", 0.3333, 0.5, 0.4397], ["Si", 0.5, 0.8333, 0.4397], ["Si", 0.5, 0.3333, 0.4397], ["Si", 0.6667, 0.6667, 0.4397], ["Si", 0.8333, 0.0, 0.4397], ["Si", 0.6667, 0.1667, 0.4397], ["Si", 0.8333, 0.5, 0.4397], ["Si", 0.0, 0.8333, 0.4397], ["Si", 0.0, 0.3333, 0.4397], ["C", 1.0, 0.5, 0.4259], ["C", 0.1667, 0.8333, 0.4259], ["C", 0.0, 0.0, 0.4259], ["C", 0.1667, 0.3333, 0.4259], ["C", 0.3333, 0.6667, 0.4259], ["C", 0.3333, 0.1667, 0.4259], ["C", 0.5, 0.5, 0.4259], ["C", 0.6667, 0.8333, 0.4259], ["C", 0.5, 1.0, 0.4259], ["C", 0.6667, 0.3333, 0.4259], ["C", 0.8333, 0.6667, 0.4259], ["C", 0.8333, 0.1667, 0.4259], ["Si", 1.0, 0.5, 0.3839], ["Si", 0.1667, 0.8333, 0.3839], ["Si", 0.0, 0.0, 0.3839], ["Si", 0.1667, 0.3333, 0.3839], ["Si", 0.3333, 0.6667, 0.3839], ["Si", 0.3333, 0.1667, 0.3839], ["Si", 0.5, 0.5, 0.3839], ["Si", 0.6667, 0.8333, 0.3839], ["Si", 0.5, 1.0, 0.3839], ["Si", 0.6667, 0.3333, 0.3839], ["Si", 0.8333, 0.6667, 0.3839], ["Si", 0.8333, 0.1667, 0.3839], ["C", 0.1667, 0.6667, 0.3699], ["C", 0.3333, 0.0, 0.3699], ["C", 0.1667, 0.1667, 0.3699], ["C", 0.3333, 0.5, 0.3699], ["C", 0.5, 0.8333, 0.3699], ["C", 0.5, 0.3333, 0.3699], ["C", 0.6667, 0.6667, 0.3699], ["C", 0.8333, 0.0, 0.3699], ["C", 0.6667, 0.1667, 0.3699], ["C", 0.8333, 0.5, 0.3699], ["C", 0.0, 0.8333, 0.3699], ["C", 0.0, 0.3333, 0.3699], ["H", 0.1667, 0.6667, 0.3462], ["H", 0.3333, 0.0, 0.3462], ["H", 0.1667, 0.1667, 0.3462], ["H", 0.3333, 0.5, 0.3462], ["H", 0.5, 0.8333, 0.3462], ["H", 0.5, 0.3333, 0.3462], ["H", 0.6667, 0.6667, 0.3462], ["H", 0.8333, 0.0, 0.3462], ["H", 0.6667, 0.1667, 0.3462], ["H", 0.8333, 0.5, 0.3462], ["H", 0.0, 0.8333, 0.3462], ["H", 0.0, 0.3333, 0.3462], ["Si", 0.0034, 0.5032, 0.0022], ["Si", 0.1728, 0.8331, 0.0028], ["Si", 0.9968, 0.9995, 0.0001], ["Si", 0.1666, 0.3329, 0.0003], ["Si", 0.3343, 0.6668, 0.0029], ["Si", 0.3329, 0.1662, 0.9998], ["Si", 0.5005, 0.5009, 0.0], ["Si", 0.6638, 0.8355, 0.9988], ["Si", 0.503, 0.0042, 0.997], ["Si", 0.6651, 0.3383, 0.9969], ["Si", 0.8365, 0.6751, 0.9992], ["Si", 0.8351, 0.1732, 0.0016], ["C", 0.168, 0.6666, 0.0163], ["C", 0.3365, 0.001, 0.0138], ["C", 0.1642, 0.1658, 0.0133], ["C", 0.3328, 0.4992, 0.0141], ["C", 0.4995, 0.8362, 0.0134], ["C", 0.5003, 0.3341, 0.0134], ["C", 0.6689, 0.6703, 0.0132], ["C", 0.8321, 0.0014, 0.0137], ["C", 0.6658, 0.1717, 0.0127], ["C", 0.8339, 0.5041, 0.0117], ["C", 0.0041, 0.8362, 0.0135], ["C", 0.0037, 0.3378, 0.0148], ["Si", 0.1671, 0.6666, 0.0573], ["Si", 0.3347, 0.0004, 0.0557], ["Si", 0.1659, 0.1664, 0.0557], ["Si", 0.3331, 0.4995, 0.0561], ["Si", 0.5003, 0.8345, 0.0556], ["Si", 0.5006, 0.3332, 0.0553], ["Si", 0.6673, 0.6675, 0.0554], ["Si", 0.8328, 0.9999, 0.0557], ["Si", 0.6654, 0.1676, 0.0551], ["Si", 0.8324, 0.5002, 0.0552], ["Si", 0.0005, 0.834, 0.056], ["Si", 0.001, 0.3342, 0.0564], ["C", 0.1667, 0.5, 0.0696], ["C", 0.3333, 0.8333, 0.0696], ["C", 0.1667, 1.0, 0.0696], ["C", 0.3333, 0.3333, 0.0696], ["C", 0.5, 0.6667, 0.0696], ["C", 0.5, 0.1667, 0.0696], ["C", 0.6667, 0.5, 0.0696], ["C", 0.8333, 0.8333, 0.0696], ["C", 0.6667, 1.0, 0.0696], ["C", 0.8333, 0.3333, 0.0696], ["C", 0.0, 0.6667, 0.0696], ["C", 0.0, 0.1667, 0.0696], ["Si", 0.1667, 0.5, 0.1115], ["Si", 0.3333, 0.8333, 0.1115], ["Si", 0.1667, 1.0, 0.1115], ["Si", 0.3333, 0.3333, 0.1115], ["Si", 0.5, 0.6667, 0.1115], ["Si", 0.5, 0.1667, 0.1115], ["Si", 0.6667, 0.5, 0.1115], ["Si", 0.8333, 0.8333, 0.1115], ["Si", 0.6667, 1.0, 0.1115], ["Si", 0.8333, 0.3333, 0.1115], ["Si", 0.0, 0.6667, 0.1115], ["Si", 0.0, 0.1667, 0.1115], ["C", 0.1667, 0.6667, 0.1255], ["C", 0.3333, 0.0, 0.1255], ["C", 0.1667, 0.1667, 0.1255], ["C", 0.3333, 0.5, 0.1255], ["C", 0.5, 0.8333, 0.1255], ["C", 0.5, 0.3333, 0.1255], ["C", 0.6667, 0.6667, 0.1255], ["C", 0.8333, 0.0, 0.1255], ["C", 0.6667, 0.1667, 0.1255], ["C", 0.8333, 0.5, 0.1255], ["C", 0.0, 0.8333, 0.1255], ["C", 0.0, 0.3333, 0.1255], ["Si", 0.1667, 0.6667, 0.1673], ["Si", 0.3333, 0.0, 0.1673], ["Si", 0.1667, 0.1667, 0.1673], ["Si", 0.3333, 0.5, 0.1673], ["Si", 0.5, 0.8333, 0.1673], ["Si", 0.5, 0.3333, 0.1673], ["Si", 0.6667, 0.6667, 0.1673], ["Si", 0.8333, 0.0, 0.1673], ["Si", 0.6667, 0.1667, 0.1673], ["Si", 0.8333, 0.5, 0.1673], ["Si", 0.0, 0.8333, 0.1673], ["Si", 0.0, 0.3333, 0.1673], ["C", 1.0, 0.5, 0.1811], ["C", 0.1667, 0.8333, 0.1811], ["C", 0.0, 0.0, 0.1811], ["C", 0.1667, 0.3333, 0.1811], ["C", 0.3333, 0.6667, 0.1811], ["C", 0.3333, 0.1667, 0.1811], ["C", 0.5, 0.5, 0.1811], ["C", 0.6667, 0.8333, 0.1811], ["C", 0.5, 1.0, 0.1811], ["C", 0.6667, 0.3333, 0.1811], ["C", 0.8333, 0.6667, 0.1811], ["C", 0.8333, 0.1667, 0.1811], ["Si", 1.0, 0.5, 0.2231], ["Si", 0.1667, 0.8333, 0.2231], ["Si", 0.0, 0.0, 0.2231], ["Si", 0.1667, 0.3333, 0.2231], ["Si", 0.3333, 0.6667, 0.2231], ["Si", 0.3333, 0.1667, 0.2231], ["Si", 0.5, 0.5, 0.2231], ["Si", 0.6667, 0.8333, 0.2231], ["Si", 0.5, 1.0, 0.2231], ["Si", 0.6667, 0.3333, 0.2231], ["Si", 0.8333, 0.6667, 0.2231], ["Si", 0.8333, 0.1667, 0.2231], ["C", 0.1667, 0.6667, 0.237], ["C", 0.3333, 0.0, 0.237], ["C", 0.1667, 0.1667, 0.237], ["C", 0.3333, 0.5, 0.237], ["C", 0.5, 0.8333, 0.237], ["C", 0.5, 0.3333, 0.237], ["C", 0.6667, 0.6667, 0.237], ["C", 0.8333, 0.0, 0.237], ["C", 0.6667, 0.1667, 0.237], ["C", 0.8333, 0.5, 0.237], ["C", 0.0, 0.8333, 0.237], ["C", 0.0, 0.3333, 0.237], ["H", 0.1667, 0.6667, 0.2607], ["H", 0.3333, 0.0, 0.2607], ["H", 0.1667, 0.1667, 0.2607], ["H", 0.3333, 0.5, 0.2607], ["H", 0.5, 0.8333, 0.2607], ["H", 0.5, 0.3333, 0.2607], ["H", 0.6667, 0.6667, 0.2607], ["H", 0.8333, 0.0, 0.2607], ["H", 0.6667, 0.1667, 0.2607], ["H", 0.8333, 0.5, 0.2607], ["H", 0.0, 0.8333, 0.2607], ["H", 0.0, 0.3333, 0.2607], ["O", 0.9744, 0.9775, 0.9627], ["O", 0.112, 0.7428, 0.785], ["La", 0.795, 0.6794, 0.8665], ["O", 0.3485, 0.741, 0.7338], ["O", 0.557, 0.2868, 0.7301], ["O", 0.167, 0.1711, 0.9193], ["P", 0.1959, 0.9194, 0.8546], ["O", 0.8205, 0.689, 0.8101], ["P", 0.6748, 0.3824, 0.9247], ["O", 0.8378, 0.1629, 0.6442], ["O", 0.8637, 0.039, 0.6904], ["O", 0.5325, 0.5984, 0.8614], ["O", 0.5351, 0.8336, 0.8951], ["P", 0.3431, 0.3449, 0.6555], ["O", 0.5659, 0.8174, 0.7662], ["O", 0.0087, 0.0166, 0.749], ["O", 0.4858, 0.9939, 0.6431], ["O", 0.8638, 0.0045, 0.8138], ["O", 0.2621, 0.9667, 0.8229], ["O", 0.8724, 0.5031, 0.7872], ["O", 0.1846, 0.8041, 0.9657], ["O", 0.5942, 0.1414, 0.7988], ["O", 0.6664, 0.3609, 0.9602], ["P", 0.4011, 0.5622, 0.8401], ["La", 0.0361, 0.5044, 0.8777], ["O", 0.4138, 0.5564, 0.7462], ["O", 0.4221, 0.6797, 0.8191], ["O", 0.1782, 0.6629, 0.9198], ["O", 0.027, 0.299, 0.9147], ["O", 0.3307, 0.1104, 0.7568], ["P", 0.1597, 0.3049, 0.9294], ["O", 0.8916, 0.4329, 0.7247], ["O", 0.572, 0.7639, 0.7117], ["La", 0.2523, 0.272, 0.8704], ["O", 0.147, 0.1941, 0.7888], ["O", 0.528, 0.2676, 0.9114], ["O", 0.9518, 0.2163, 0.7581], ["O", 0.7253, 0.1705, 0.6919], ["O", 0.0069, 0.9937, 0.6448], ["La", 0.7523, 0.4227, 0.6886], ["O", 0.0246, 0.5296, 0.6423], ["O", 0.6539, 0.8388, 0.963], ["O", 0.0363, 0.8872, 0.8506], ["O", 0.0518, 0.8544, 0.9237], ["P", 0.4376, 0.1239, 0.7326], ["O", 0.8141, 0.8391, 0.9187], ["P", 0.8737, 0.0913, 0.8407], ["P", 0.5941, 0.9517, 0.872], ["P", 0.0492, 0.585, 0.7945], ["O", 0.6461, 0.8331, 0.6436], ["O", 0.0167, 0.1515, 0.857], ["O", 0.7526, 0.9708, 0.864], ["O", 0.4797, 0.4802, 0.6422], ["O", 0.6966, 0.5652, 0.7613], ["O", 0.3744, 0.4204, 0.8236], ["La", 0.7713, 0.7843, 0.6801], ["O", 0.8546, 0.707, 0.9622], ["O", 0.1647, 0.804, 0.6421], ["O", 0.8498, 0.1955, 0.9666], ["O", 0.3094, 0.6581, 0.9652], ["La", 0.4237, 0.8927, 0.7942], ["O", 0.1875, 0.2757, 0.7366], ["O", 0.2961, 0.4342, 0.9158], ["O", 0.507, 0.01, 0.9609], ["O", 0.8161, 0.4902, 0.8594], ["O", 0.2856, 0.0608, 0.8733], ["La", 0.7539, 0.2461, 0.76], ["O", 0.9751, 0.8284, 0.7004], ["La", 0.4144, 0.3718, 0.7725], ["O", 0.5184, 0.0412, 0.7408], ["O", 0.1969, 0.7918, 0.8684], ["La", 0.4907, 0.9227, 0.6885], ["La", 0.1329, 0.4788, 0.7247], ["O", 0.2639, 0.5056, 0.8601], ["P", 0.9268, 0.8438, 0.9406], ["O", 0.6705, 0.3311, 0.6436], ["La", 0.1203, 0.0498, 0.6955], ["P", 0.7506, 0.5518, 0.7911], ["P", 0.4801, 0.7203, 0.7407], ["La", 0.637, 0.2491, 0.8444], ["O", 0.4946, 0.5042, 0.9649], ["O", 0.0005, 0.3086, 0.6854], ["O", 0.1741, 0.6707, 0.6871], ["P", 0.0694, 0.1749, 0.7588], ["O", 0.3363, 0.2032, 0.6427], ["O", 0.301, 0.6656, 0.6416], ["O", 0.2058, 0.3437, 0.6422], ["O", 0.8371, 0.2121, 0.8375], ["O", 0.3633, 0.0604, 0.7028], ["La", 0.7585, 0.0582, 0.9298], ["P", 0.8607, 0.1713, 0.6788], ["O", 0.3239, 0.1536, 0.9648], ["O", 0.8012, 0.3665, 0.9143], ["P", 0.1735, 0.661, 0.9524], ["O", 0.816, 0.6438, 0.6448], ["O", 0.1009, 0.5059, 0.7749], ["P", 0.1634, 0.6666, 0.6544], ["O", 0.3438, 0.3436, 0.688], ["O", 0.1607, 0.3257, 0.9635], ["O", 0.5162, 0.9466, 0.8441], ["O", 0.6928, 0.5316, 0.9157], ["La", 0.532, 0.637, 0.9257], ["O", 0.0631, 0.5627, 0.8266], ["La", 0.0374, 0.923, 0.7961], ["O", 0.6301, 0.0939, 0.8878], ["O", 0.6269, 0.4216, 0.8071], ["O", 0.0338, 0.5303, 0.9651], ["La", 0.3312, 0.0317, 0.9268]]}, "structure_after_r2scan": {"lattice_angstrom": [[9.228, 5.328, 0.0], [-9.228, 5.328, 0.0], [0.0, 0.0, 45.147]], "sites_fractional": [["Si", 0.9999, 0.5033, 0.604], ["Si", 0.1649, 0.8334, 0.6046], ["Si", 0.9999, 0.9968, 0.6081], ["Si", 0.169, 0.3331, 0.605], ["Si", 0.3312, 0.6684, 0.6045], ["Si", 0.3328, 0.1702, 0.6059], ["Si", 0.5004, 0.4999, 0.6056], ["Si", 0.6627, 0.8356, 0.6088], ["Si", 0.4985, 0.0008, 0.6072], ["Si", 0.6699, 0.3317, 0.6089], ["Si", 0.8315, 0.6621, 0.6088], ["Si", 0.8344, 0.1634, 0.6079], ["C", 0.1665, 0.6677, 0.5907], ["C", 0.3316, 0.0026, 0.5934], ["C", 0.1652, 0.1658, 0.5923], ["C", 0.334, 0.5022, 0.5924], ["C", 0.4976, 0.8335, 0.5928], ["C", 0.5026, 0.3337, 0.5932], ["C", 0.6663, 0.6679, 0.5945], ["C", 0.8331, 0.9987, 0.5937], ["C", 0.6687, 0.1655, 0.5939], ["C", 0.8321, 0.4985, 0.5928], ["C", 0.9973, 0.8298, 0.5931], ["C", 0.0007, 0.3339, 0.5942], ["Si", 0.1665, 0.6671, 0.5499], ["Si", 0.3329, 0.0009, 0.5512], ["Si", 0.166, 0.1658, 0.551], ["Si", 0.3339, 0.5008, 0.5507], ["Si", 0.5001, 0.8336, 0.5513], ["Si", 0.5011, 0.3333, 0.5514], ["Si", 0.6669, 0.6672, 0.552], ["Si", 0.8328, 0.9994, 0.5519], ["Si", 0.6672, 0.1663, 0.5519], ["Si", 0.8326, 0.4998, 0.5513], ["Si", 0.9989, 0.8323, 0.5515], ["Si", 0.9996, 0.3326, 0.5513], ["C", 0.1667, 0.5, 0.5374], ["C", 0.3333, 0.8333, 0.5374], ["C", 0.1667, 1.0, 0.5374], ["C", 0.3333, 0.3333, 0.5374], ["C", 0.5, 0.6667, 0.5374], ["C", 0.5, 0.1667, 0.5374], ["C", 0.6667, 0.5, 0.5374], ["C", 0.8333, 0.8333, 0.5374], ["C", 0.6667, 1.0, 0.5374], ["C", 0.8333, 0.3333, 0.5374], ["C", 0.0, 0.6667, 0.5374], ["C", 0.0, 0.1667, 0.5374], ["Si", 0.1667, 0.5, 0.4955], ["Si", 0.3333, 0.8333, 0.4955], ["Si", 0.1667, 1.0, 0.4955], ["Si", 0.3333, 0.3333, 0.4955], ["Si", 0.5, 0.6667, 0.4955], ["Si", 0.5, 0.1667, 0.4955], ["Si", 0.6667, 0.5, 0.4955], ["Si", 0.8333, 0.8333, 0.4955], ["Si", 0.6667, 1.0, 0.4955], ["Si", 0.8333, 0.3333, 0.4955], ["Si", 0.0, 0.6667, 0.4955], ["Si", 0.0, 0.1667, 0.4955], ["C", 0.1667, 0.6667, 0.4815], ["C", 0.3333, 0.0, 0.4815], ["C", 0.1667, 0.1667, 0.4815], ["C", 0.3333, 0.5, 0.4815], ["C", 0.5, 0.8333, 0.4815], ["C", 0.5, 0.3333, 0.4815], ["C", 0.6667, 0.6667, 0.4815], ["C", 0.8333, 0.0, 0.4815], ["C", 0.6667, 0.1667, 0.4815], ["C", 0.8333, 0.5, 0.4815], ["C", 0.0, 0.8333, 0.4815], ["C", 0.0, 0.3333, 0.4815], ["Si", 0.1667, 0.6667, 0.4397], ["Si", 0.3333, 0.0, 0.4397], ["Si", 0.1667, 0.1667, 0.4397], ["Si", 0.3333, 0.5, 0.4397], ["Si", 0.5, 0.8333, 0.4397], ["Si", 0.5, 0.3333, 0.4397], ["Si", 0.6667, 0.6667, 0.4397], ["Si", 0.8333, 0.0, 0.4397], ["Si", 0.6667, 0.1667, 0.4397], ["Si", 0.8333, 0.5, 0.4397], ["Si", 0.0, 0.8333, 0.4397], ["Si", 0.0, 0.3333, 0.4397], ["C", 1.0, 0.5, 0.4259], ["C", 0.1667, 0.8333, 0.4259], ["C", 0.0, 0.0, 0.4259], ["C", 0.1667, 0.3333, 0.4259], ["C", 0.3333, 0.6667, 0.4259], ["C", 0.3333, 0.1667, 0.4259], ["C", 0.5, 0.5, 0.4259], ["C", 0.6667, 0.8333, 0.4259], ["C", 0.5, 1.0, 0.4259], ["C", 0.6667, 0.3333, 0.4259], ["C", 0.8333, 0.6667, 0.4259], ["C", 0.8333, 0.1667, 0.4259], ["Si", 1.0, 0.5, 0.3839], ["Si", 0.1667, 0.8333, 0.3839], ["Si", 0.0, 0.0, 0.3839], ["Si", 0.1667, 0.3333, 0.3839], ["Si", 0.3333, 0.6667, 0.3839], ["Si", 0.3333, 0.1667, 0.3839], ["Si", 0.5, 0.5, 0.3839], ["Si", 0.6667, 0.8333, 0.3839], ["Si", 0.5, 1.0, 0.3839], ["Si", 0.6667, 0.3333, 0.3839], ["Si", 0.8333, 0.6667, 0.3839], ["Si", 0.8333, 0.1667, 0.3839], ["C", 0.1667, 0.6667, 0.3699], ["C", 0.3333, 0.0, 0.3699], ["C", 0.1667, 0.1667, 0.3699], ["C", 0.3333, 0.5, 0.3699], ["C", 0.5, 0.8333, 0.3699], ["C", 0.5, 0.3333, 0.3699], ["C", 0.6667, 0.6667, 0.3699], ["C", 0.8333, 0.0, 0.3699], ["C", 0.6667, 0.1667, 0.3699], ["C", 0.8333, 0.5, 0.3699], ["C", 0.0, 0.8333, 0.3699], ["C", 0.0, 0.3333, 0.3699], ["H", 0.1667, 0.6667, 0.3462], ["H", 0.3333, 0.0, 0.3462], ["H", 0.1667, 0.1667, 0.3462], ["H", 0.3333, 0.5, 0.3462], ["H", 0.5, 0.8333, 0.3462], ["H", 0.5, 0.3333, 0.3462], ["H", 0.6667, 0.6667, 0.3462], ["H", 0.8333, 0.0, 0.3462], ["H", 0.6667, 0.1667, 0.3462], ["H", 0.8333, 0.5, 0.3462], ["H", 0.0, 0.8333, 0.3462], ["H", 0.0, 0.3333, 0.3462], ["Si", 0.0007, 0.5002, 0.0024], ["Si", 0.1704, 0.8313, 0.0035], ["Si", 0.9963, 0.9971, 0.0002], ["Si", 0.1646, 0.3315, 0.0002], ["Si", 0.3326, 0.6651, 0.0031], ["Si", 0.3302, 0.1627, 1.0], ["Si", 0.4982, 0.4981, 0.0001], ["Si", 0.6622, 0.8333, 0.9985], ["Si", 0.5012, 0.0018, 0.9975], ["Si", 0.6619, 0.3344, 0.9977], ["Si", 0.8348, 0.672, 0.9998], ["Si", 0.8342, 0.1701, 0.0015], ["C", 0.1659, 0.6645, 0.0166], ["C", 0.335, 0.9988, 0.0143], ["C", 0.163, 0.1645, 0.0133], ["C", 0.3313, 0.4978, 0.0143], ["C", 0.4983, 0.8342, 0.0136], ["C", 0.4979, 0.3314, 0.0136], ["C", 0.6672, 0.668, 0.0133], ["C", 0.8313, 0.999, 0.0137], ["C", 0.6651, 0.1694, 0.013], ["C", 0.8316, 0.501, 0.012], ["C", 0.0025, 0.8341, 0.0141], ["C", 0.0018, 0.3356, 0.0149], ["Si", 0.1668, 0.6661, 0.0573], ["Si", 0.3346, 0.0, 0.0558], ["Si", 0.1656, 0.1661, 0.0555], ["Si", 0.3328, 0.4992, 0.056], ["Si", 0.5001, 0.8341, 0.0555], ["Si", 0.4998, 0.3325, 0.0553], ["Si", 0.6669, 0.6671, 0.0553], ["Si", 0.8327, 0.9994, 0.0555], ["Si", 0.6652, 0.167, 0.0551], ["Si", 0.8321, 0.4997, 0.0552], ["Si", 0.0003, 0.8338, 0.0561], ["Si", 0.0008, 0.3339, 0.0563], ["C", 0.1667, 0.5, 0.0696], ["C", 0.3333, 0.8333, 0.0696], ["C", 0.1667, 1.0, 0.0696], ["C", 0.3333, 0.3333, 0.0696], ["C", 0.5, 0.6667, 0.0696], ["C", 0.5, 0.1667, 0.0696], ["C", 0.6667, 0.5, 0.0696], ["C", 0.8333, 0.8333, 0.0696], ["C", 0.6667, 1.0, 0.0696], ["C", 0.8333, 0.3333, 0.0696], ["C", 0.0, 0.6667, 0.0696], ["C", 0.0, 0.1667, 0.0696], ["Si", 0.1667, 0.5, 0.1115], ["Si", 0.3333, 0.8333, 0.1115], ["Si", 0.1667, 1.0, 0.1115], ["Si", 0.3333, 0.3333, 0.1115], ["Si", 0.5, 0.6667, 0.1115], ["Si", 0.5, 0.1667, 0.1115], ["Si", 0.6667, 0.5, 0.1115], ["Si", 0.8333, 0.8333, 0.1115], ["Si", 0.6667, 1.0, 0.1115], ["Si", 0.8333, 0.3333, 0.1115], ["Si", 0.0, 0.6667, 0.1115], ["Si", 0.0, 0.1667, 0.1115], ["C", 0.1667, 0.6667, 0.1255], ["C", 0.3333, 0.0, 0.1255], ["C", 0.1667, 0.1667, 0.1255], ["C", 0.3333, 0.5, 0.1255], ["C", 0.5, 0.8333, 0.1255], ["C", 0.5, 0.3333, 0.1255], ["C", 0.6667, 0.6667, 0.1255], ["C", 0.8333, 0.0, 0.1255], ["C", 0.6667, 0.1667, 0.1255], ["C", 0.8333, 0.5, 0.1255], ["C", 0.0, 0.8333, 0.1255], ["C", 0.0, 0.3333, 0.1255], ["Si", 0.1667, 0.6667, 0.1673], ["Si", 0.3333, 0.0, 0.1673], ["Si", 0.1667, 0.1667, 0.1673], ["Si", 0.3333, 0.5, 0.1673], ["Si", 0.5, 0.8333, 0.1673], ["Si", 0.5, 0.3333, 0.1673], ["Si", 0.6667, 0.6667, 0.1673], ["Si", 0.8333, 0.0, 0.1673], ["Si", 0.6667, 0.1667, 0.1673], ["Si", 0.8333, 0.5, 0.1673], ["Si", 0.0, 0.8333, 0.1673], ["Si", 0.0, 0.3333, 0.1673], ["C", 1.0, 0.5, 0.1811], ["C", 0.1667, 0.8333, 0.1811], ["C", 0.0, 0.0, 0.1811], ["C", 0.1667, 0.3333, 0.1811], ["C", 0.3333, 0.6667, 0.1811], ["C", 0.3333, 0.1667, 0.1811], ["C", 0.5, 0.5, 0.1811], ["C", 0.6667, 0.8333, 0.1811], ["C", 0.5, 1.0, 0.1811], ["C", 0.6667, 0.3333, 0.1811], ["C", 0.8333, 0.6667, 0.1811], ["C", 0.8333, 0.1667, 0.1811], ["Si", 1.0, 0.5, 0.2231], ["Si", 0.1667, 0.8333, 0.2231], ["Si", 0.0, 0.0, 0.2231], ["Si", 0.1667, 0.3333, 0.2231], ["Si", 0.3333, 0.6667, 0.2231], ["Si", 0.3333, 0.1667, 0.2231], ["Si", 0.5, 0.5, 0.2231], ["Si", 0.6667, 0.8333, 0.2231], ["Si", 0.5, 1.0, 0.2231], ["Si", 0.6667, 0.3333, 0.2231], ["Si", 0.8333, 0.6667, 0.2231], ["Si", 0.8333, 0.1667, 0.2231], ["C", 0.1667, 0.6667, 0.237], ["C", 0.3333, 0.0, 0.237], ["C", 0.1667, 0.1667, 0.237], ["C", 0.3333, 0.5, 0.237], ["C", 0.5, 0.8333, 0.237], ["C", 0.5, 0.3333, 0.237], ["C", 0.6667, 0.6667, 0.237], ["C", 0.8333, 0.0, 0.237], ["C", 0.6667, 0.1667, 0.237], ["C", 0.8333, 0.5, 0.237], ["C", 0.0, 0.8333, 0.237], ["C", 0.0, 0.3333, 0.237], ["H", 0.1667, 0.6667, 0.2607], ["H", 0.3333, 0.0, 0.2607], ["H", 0.1667, 0.1667, 0.2607], ["H", 0.3333, 0.5, 0.2607], ["H", 0.5, 0.8333, 0.2607], ["H", 0.5, 0.3333, 0.2607], ["H", 0.6667, 0.6667, 0.2607], ["H", 0.8333, 0.0, 0.2607], ["H", 0.6667, 0.1667, 0.2607], ["H", 0.8333, 0.5, 0.2607], ["H", 0.0, 0.8333, 0.2607], ["H", 0.0, 0.3333, 0.2607], ["O", 0.9783, 0.9703, 0.963], ["O", 0.1291, 0.7709, 0.7804], ["La", 0.8398, 0.6906, 0.8714], ["O", 0.3895, 0.7525, 0.7254], ["O", 0.6111, 0.3079, 0.7249], ["O", 0.164, 0.1747, 0.9213], ["P", 0.2388, 0.9209, 0.8555], ["O", 0.8566, 0.7068, 0.8127], ["P", 0.6513, 0.3616, 0.9257], ["O", 0.8516, 0.1623, 0.6445], ["O", 0.9431, 0.0933, 0.6909], ["O", 0.5809, 0.6031, 0.862], ["O", 0.5602, 0.831, 0.8956], ["P", 0.3345, 0.3406, 0.6554], ["O", 0.588, 0.8275, 0.7639], ["O", 0.0393, 0.0412, 0.7543], ["O", 0.4833, 0.9971, 0.6422], ["O", 0.8912, 0.0172, 0.819], ["O", 0.3019, 0.969, 0.824], ["O", 0.9132, 0.5208, 0.7909], ["O", 0.1796, 0.8013, 0.9664], ["O", 0.6452, 0.1582, 0.8032], ["O", 0.6574, 0.3506, 0.961], ["P", 0.4528, 0.5462, 0.8393], ["La", 0.1125, 0.5349, 0.8729], ["O", 0.4545, 0.5723, 0.7414], ["O", 0.4725, 0.6277, 0.8109], ["O", 0.1789, 0.667, 0.9206], ["O", 0.0159, 0.298, 0.9158], ["O", 0.3731, 0.1623, 0.7515], ["P", 0.1498, 0.3058, 0.9295], ["O", 0.9298, 0.4538, 0.7276], ["O", 0.6279, 0.7913, 0.7103], ["La", 0.2993, 0.277, 0.8766], ["O", 0.1816, 0.2166, 0.7936], ["O", 0.4933, 0.2695, 0.9144], ["O", 0.9777, 0.236, 0.7665], ["O", 0.7533, 0.167, 0.6938], ["O", 0.008, 0.9899, 0.6432], ["La", 0.8152, 0.4472, 0.6858], ["O", 0.0247, 0.5368, 0.6411], ["O", 0.6516, 0.8352, 0.9629], ["O", 0.0744, 0.8686, 0.8523], ["O", 0.0445, 0.8421, 0.9227], ["P", 0.4826, 0.1539, 0.7305], ["O", 0.8104, 0.8281, 0.9198], ["P", 0.9185, 0.1052, 0.8467], ["P", 0.6125, 0.936, 0.8697], ["P", 0.0923, 0.6227, 0.7922], ["O", 0.65, 0.8414, 0.6443], ["O", 0.0601, 0.1397, 0.8612], ["O", 0.7887, 0.9954, 0.8699], ["O", 0.472, 0.4769, 0.6428], ["O", 0.7203, 0.5624, 0.7661], ["O", 0.4183, 0.3885, 0.8305], ["La", 0.8249, 0.8239, 0.6766], ["O", 0.855, 0.7008, 0.9629], ["O", 0.1682, 0.8091, 0.6416], ["O", 0.8497, 0.1899, 0.9667], ["O", 0.3061, 0.6568, 0.9657], ["La", 0.4741, 0.9216, 0.7932], ["O", 0.2096, 0.3019, 0.7418], ["O", 0.2845, 0.4403, 0.9158], ["O", 0.5043, 0.0066, 0.9613], ["O", 0.8857, 0.5133, 0.8648], ["O", 0.3087, 0.0617, 0.8747], ["La", 0.7857, 0.2726, 0.76], ["O", 0.0075, 0.847, 0.7031], ["La", 0.4451, 0.4071, 0.776], ["O", 0.5457, 0.0646, 0.7444], ["O", 0.2634, 0.8107, 0.8713], ["La", 0.5267, 0.9345, 0.6847], ["La", 0.1672, 0.4991, 0.7234], ["O", 0.3173, 0.5149, 0.8579], ["P", 0.9248, 0.8367, 0.9413], ["O", 0.6834, 0.3346, 0.6441], ["La", 0.1656, 0.0678, 0.7056], ["P", 0.7875, 0.5651, 0.7955], ["P", 0.5197, 0.7356, 0.7365], ["La", 0.704, 0.2812, 0.848], ["O", 0.4922, 0.4984, 0.965], ["O", 0.0069, 0.3517, 0.6815], ["O", 0.1585, 0.6672, 0.6867], ["P", 0.0974, 0.1991, 0.7647], ["O", 0.3334, 0.202, 0.6431], ["O", 0.3005, 0.6669, 0.6421], ["O", 0.1991, 0.3398, 0.6416], ["O", 0.9057, 0.2426, 0.8455], ["O", 0.4043, 0.0749, 0.702], ["La", 0.7459, 0.0703, 0.9281], ["P", 0.8943, 0.1935, 0.6783], ["O", 0.318, 0.1406, 0.9652], ["O", 0.7422, 0.3011, 0.9135], ["P", 0.1702, 0.6588, 0.9531], ["O", 0.8262, 0.6493, 0.6445], ["O", 0.1511, 0.5486, 0.773], ["P", 0.1638, 0.6713, 0.6541], ["O", 0.3269, 0.3395, 0.6879], ["O", 0.1568, 0.3289, 0.9639], ["O", 0.5558, 0.8881, 0.8393], ["O", 0.7003, 0.5178, 0.9159], ["La", 0.5425, 0.6353, 0.9262], ["O", 0.1333, 0.6237, 0.8241], ["La", 0.0673, 0.9431, 0.8004], ["O", 0.6025, 0.0674, 0.8803], ["O", 0.6739, 0.4396, 0.8138], ["O", 0.0303, 0.5279, 0.9653], ["La", 0.3218, 0.0131, 0.9279]]}, "definitions": "The barrier for holes is the channel's valence edge less the insulator's, and that for electrons is the insulator's conduction edge less the channel's. By our own rule, the glass's valence edge passes over one filled level for every 20 anions, which in oxides usually puts it 0.2 to 0.7 eV under the highest, and with nitrogen can put it further. Its conduction edge passes over up to as many empty levels that are spread over fewer than ten atoms.", "run_times": ["r²SCAN and HSE06 on the channel's crystal (8 atoms): 8 s on 16 vCPUs (Intel Xeon).", "melt, quench and vibrations of the glass with PET-MAD, 6 runs (102 atoms): 2,076 to 2,611 s each on 4 vCPUs (AMD EPYC).", "r²SCAN relaxation of the glass in the DFT code, 6 runs (102 atoms): 250 to 768 s each on 16 vCPUs (AMD EPYC, Intel Xeon).", "levels of the glass in the DFT code, once with HSE06 and twice with dielectric-dependent PBE0, 6 runs (102 atoms): 249 to 305 s each on 16 vCPUs (AMD EPYC).", "melt and quench of the insulator on the channel with PET-MAD, 10 runs (276 atoms): 1,355 to 2,078 s each on 16 vCPUs (AMD EPYC).", "r²SCAN relaxation of the stack in the DFT code, 10 runs (372 atoms): 256 to 1,063 s each on 16 vCPUs (AMD EPYC, Intel Xeon)."]}